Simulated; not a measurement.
{"formula": "C14H10CdO6", "space_group": "P2/c", "property": "electric field gradients and quadrupole couplings", "method": {"name": "r²SCAN+rVV10", "program": "dft", "known_error": "In our tests on 74 crystals, 83 quadrupole couplings of various elements lay typically 10% from the measured ones, and within 25% four times in five, though small ones can be far off."}, "notes": ["The gradients are for atoms at rest. Vzz is the tensor's principal value of largest size. A coupling is the size of eQVzz/h, for the isotope's tabulated quadrupole moment Q (Stone, IAEA, INDC(NDS)-0833, 2021). A site's number counts its element's sites in the structure's order.", "Our tests had no ²H. Where water or a CH₃, NH₃ or NH₄ group turns, a measured coupling is an average, and can be far smaller.", "The remaining notes are on the crystal's structure and ground state.", "The gap in r²SCAN+rVV10 is typically 20 to 30% too narrow, by our tests."], "values": {"sites": {"Cd": {"Vzz_1e21_V_per_m2": -9.31, "asymmetry": 0.17}, "H1": {"Vzz_1e21_V_per_m2": 3.38, "asymmetry": 0.13, "isotope": "2H", "quadrupole_coupling_size_MHz": 0.234, "highest_NQR_line_MHz": 0.183}, "H2": {"Vzz_1e21_V_per_m2": 2.84, "asymmetry": 0.05, "isotope": "2H", "quadrupole_coupling_size_MHz": 0.196, "highest_NQR_line_MHz": 0.15}, "H3": {"Vzz_1e21_V_per_m2": 2.83, "asymmetry": 0.04, "isotope": "2H", "quadrupole_coupling_size_MHz": 0.196, "highest_NQR_line_MHz": 0.149}, "H4": {"Vzz_1e21_V_per_m2": 2.87, "asymmetry": 0.06, "isotope": "2H", "quadrupole_coupling_size_MHz": 0.198, "highest_NQR_line_MHz": 0.152}, "H5": {"Vzz_1e21_V_per_m2": 2.96, "asymmetry": 0.08, "isotope": "2H", "quadrupole_coupling_size_MHz": 0.204, "highest_NQR_line_MHz": 0.158}, "C1": {"Vzz_1e21_V_per_m2": 3.92, "asymmetry": 0.47}, "C2": {"Vzz_1e21_V_per_m2": 1.83, "asymmetry": 0.71}, "C3": {"Vzz_1e21_V_per_m2": 3.53, "asymmetry": 0.05}, "C4": {"Vzz_1e21_V_per_m2": 3.36, "asymmetry": 0.04}, "C5": {"Vzz_1e21_V_per_m2": 2.45, "asymmetry": 0.27}, "C6": {"Vzz_1e21_V_per_m2": 2.06, "asymmetry": 0.29}, "C7": {"Vzz_1e21_V_per_m2": -3.94, "asymmetry": 0.32}, "O1": {"Vzz_1e21_V_per_m2": -14.3, "asymmetry": 0.6, "Vzz_axis": "at 90° to the line to its nearest atom, an H", "isotope": "17O", "quadrupole_coupling_size_MHz": 8.84, "highest_NQR_line_MHz": 2.5}, "O2": {"Vzz_1e21_V_per_m2": 17.3, "asymmetry": 0.55, "Vzz_axis": "at 30° to its shortest bond (to C)", "isotope": "17O", "quadrupole_coupling_size_MHz": 10.7, "highest_NQR_line_MHz": 3.06}, "O3": {"Vzz_1e21_V_per_m2": -12.4, "asymmetry": 0.73, "Vzz_axis": "at 87° to its shortest bond (to C)", "isotope": "17O", "quadrupole_coupling_size_MHz": 7.65, "highest_NQR_line_MHz": 2.11}, "O4": {"Vzz_1e21_V_per_m2": -11.0, "asymmetry": 0.65, "Vzz_axis": "at 82° to its shortest bond (to C)", "isotope": "17O", "quadrupole_coupling_size_MHz": 6.81, "highest_NQR_line_MHz": 1.91}}}, "structure": {"cell": {"a": 14.211, "b": 6.393, "c": 6.914, "beta": 101.05}, "sites": [["Cd", "2e", 0, 0.1537, 0.25], ["H", "4g", 0.0357, 0.4019, 0.849], ["H", "4g", 0.1782, 0.4655, 0.124], ["H", "4g", 0.3254, 0.0715, 0.4598], ["H", "4g", 0.334, 0.3607, 0.7476], ["H", "4g", 0.4815, 0.1055, 0.0814], ["C", "4g", 0.15, 0.0743, 0.9695], ["C", "4g", 0.242, 0.1837, 0.0377], ["C", "4g", 0.2446, 0.3858, 0.1152], ["C", "4g", 0.3279, 0.0834, 0.0246], ["C", "4g", 0.3313, 0.4835, 0.1855], ["C", "4g", 0.4148, 0.1811, 0.0925], ["C", "4g", 0.4164, 0.3787, 0.1783], ["O", "2e", 0, 0.5031, 0.25], ["O", "2f", 0.5, 0.4848, 0.25], ["O", "4g", 0.0707, 0.171, 0.966], ["O", "4g", 0.1511, 0.1127, 0.4121]], "relaxed_in": "r²SCAN+rVV10", "starting_structure": "a measured one from the Crystallography Open Database"}, "ground_state": {"method": "r²SCAN+rVV10", "program": "dft", "energy_above_hull_meV_per_atom": 184, "magnetic_order": "none"}, "notes_on_the_results": {"notes": ["By Löwdin's projections, O1's p orbital along the axis of Vzz holds 1.97 electrons, and the two across it 1.59 each on average; O2's p orbital along the axis of Vzz holds 1.25 electrons, and the two across it 1.72 each on average; O3's p orbital along the axis of Vzz holds 1.84 electrons, and the two across it 1.54 each on average. These counts move charge from anions to cations, so they compare only between sites with like neighbours, and to about 0.03 electron. In our tests such counts followed large changes of a gradient, but not always those of about 10%.", "The remaining notes are on the crystal's structure and ground state.", "Its volume ends 7% smaller than in the measured structure from which it began. The calculation leaves out thermal and zero-point expansion."]}, "run_times": {"this_property": ["r²SCAN+rVV10 single point with electric field gradients (62 atoms, 72 k-points): 19 s on 16 vCPUs (AMD EPYC).", "r²SCAN+rVV10 single point (62 atoms, 72 k-points): 38 s on 16 vCPUs (AMD EPYC).", "Together these used 15 vCPU-minutes."]}}